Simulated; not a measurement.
{"formula": "La2Te5", "space_group": "Cmcm", "property": "surface energy and work function", "of": {"face": "(0 1 0)", "termination": "2 Te, with La at 2.55 Å beneath it as cut"}, "method": {"name": "r²SCAN+rVV10 on a slab", "program": "dft", "known_error": "In our r²SCAN tests, work functions were 0.2 eV too low on average and up to 0.7 (37 faces of 16 crystals), and five elements' mean surface energies within 21% of measurement; compounds' are untested."}, "notes": ["The surface stress is rough: in our test on one face of a metal, it went from 0.8 to 1.9 N/m with the mesh and the thickness.", "Layers, chains or molecules can stay where the learned potential left them, with forces under the limit, so the outer atoms' moves are unsure.", "The cut breaks no bond between nearest neighbours.", "The slab is bare and stoichiometric. A learned potential (PET-OMat) chose its cut and starting positions, from which r²SCAN+rVV10 relaxed it. A reconstruction may have been missed, and no other thickness was tried.", "The values leave out spin–orbit coupling."], "values": {"surface_energy_J_per_m2": 0.18, "cleavage_energy_meV_per_A2": 21.9, "work_function_eV": 5.24, "tensile_surface_stress_averaged_over_directions_N_per_m": 0.0, "outer_atoms_move_out_from_slab_middle_A": {"Te": 0.0}}, "structure": {"cell": {"a": 4.455, "b": 45.091, "c": 4.476}, "sites": [["La", "4c", 0, 0.0979, 0.25], ["La", "4c", 0, 0.3081, 0.25], ["Te", "4c", 0, 0.1734, 0.25], ["Te", "4c", 0, 0.3809, 0.25], ["Te", "4c", 0, 0.5413, 0.25], ["Te", "4c", 0, 0.7501, 0.25], ["Te", "4c", 0, 0.9588, 0.25]], "relaxed_in": "r²SCAN+rVV10", "starting_structure": "a calculated one from the Materials Project", "slab": {"atoms": 14, "thickness_A": 22.5, "surface_cell": {"a": 4.48, "b": 4.45, "gamma": 90.0}}}, "ground_state": {"method": "r²SCAN+rVV10", "program": "dft", "energy_above_hull_meV_per_atom": 0, "magnetic_order": "none"}, "run_times": {"this_property": ["The learned potential PET-OMat, first guess at the structure, which DFT may not use (14 atoms): 10 s on 4 vCPUs (AMD EPYC).", "The learned potential PET-OMat, screening and relaxations of candidate slabs (at most 112 atoms, 14 faces): 4.7 min on 16 vCPUs (AMD EPYC).", "r²SCAN+rVV10 relaxation in a fixed cell (14 atoms, 81 k-points, cell with vacuum, 4 steps): 45 s on 4 vCPUs (Intel Xeon 6975P-C).", "r²SCAN+rVV10 single point, 2 runs (14 atoms): 3.6 min (169 k-points, cell with vacuum) and 8.7 min (507 k-points) on 4 vCPUs (AMD EPYC 7R43).", "Together these used 2.1 vCPU-hours."]}}